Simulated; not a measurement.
{"step": "Ni(CH2CHCH2)(Cp)* → Ni(CH2CHCH)(Cp)* + H*", "covered_by": "N(CH3)2*, 3 in the cell, or 2.6 a nm²", "abbreviations": {"Cp": "cyclopentadienyl, C5H5"}, "face": "NiSi(111)", "about": "Part of a network of reactions for the thermal atomic layer deposition of NiSi on itself. The slab was cut from the crystal at rev-vdW-DF2's lattice (a = 5.156, b = 3.364, c = 5.600 Å), and is 8.2 Å thick, with its lowest 57% of atoms held and Ni and Si outermost. In rev-vdW-DF2 it had the lowest surface energy, by only 1 to 3%, of 39 endings of 9 low-index faces that aren't polar, each in its smallest cell, at chemical potentials midway between those of the film's equilibria with its two neighbouring solids. In rev-vdW-DF2's tests of this slab with Cl, CO and an adatom, a finer k-mesh than the energies' moved an energy of adsorption by up to 0.01 eV (0.8%), a wider cell (where the site was the same) by 0.009 eV (0.7%), and more held layers by 0.03 eV (2.3%), where the percentages are of those energies' mean size.", "method": "Plane-wave PAW DFT in our DFT code. rev-vdW-DF2 made the structures and vibrations, from starts that learned potentials proposed, and r²SCAN+rVV10, optB88-vdW and RPBE are single points on those structures. optB88-vdW is close kin to rev-vdW-DF2, so their agreement shows little. RPBE has no dispersion, so it binds large fragments too weakly, to the slab and to each other. A star marks what is adsorbed. Energies are electronic, with no zero-point energy unless they say so. PET-MAD ran with D3 dispersion. The slab is Ni42Si48, with its lowest 51 atoms held, in a cell of 1.16 nm² by 27.5 Å, with a dipole correction. Its k-mesh is 2×2 shifted for structures and 3×3 shifted for energies, which are extrapolated from a Gaussian smearing of 0.2 eV. Each energy had a search for lower electronic states. rev-vdW-DF2's also tested for a magnet, and the other methods have spin only where it found one. In a bond or a structure the slab's atoms are marked (s) and the layer's (l), and z is from the slab's highest atom under the layer alone. Atoms count as bonded within 1.22 times the sum of their covalent radii plus 0.1 Å, and hollows of different stacking aren't told apart. Wavenumbers are with the slab held still, so by the reduced mass the stretch of a bond to one of its atoms is too low, by up to about half where that atom is much the lighter. The layer is held still too, so the stretch of a heavy atom's bond to one of its light atoms can be several times too low. The layer's copies are spectators, and whatever the equation names is added to them. Every structure has that same count, which stay whole on the slab but are arranged anew, and its energy is taken against the layer alone, as its own search arranged it, which needn't be the lowest way. What is added can squeeze the spectators into the rest of a small cell, which can cost more than on a wide face at this coverage. Only a metal atom that is added, bare or in a complex, may bond to spectators, and not if one of its ligands is their like. Any other bond to one counts as another species, and so as another step. Whether such a layer would form, or last at a process's temperature, isn't tested here. Each reactant and product is at its lowest found, in a cell of its own with the whole layer. But Ni(CH2CHCH2)(Cp)* was sought by landing the free molecule, so a lower form may lie behind a barrier. A path may pass through such a form, and the values still count from the given one.", "the_layer_alone_in_rev-vdW-DF2": {"copies_by_their_bonds": {"N to 1 Si": 3}}, "search": "The learned potential PET-MAD began 18 scans and 40 guesses with the bonds half made, tried tops in 64 further arrangements of the spectators, and refined the lowest. A further search put DFT's top on the clean face among the spectators. DFT tried only the lowest few paths, and a lower one may exist. Moves between sites, of the spectators too, are taken to be faster than the step.", "known_errors": ["Against 15 barriers of small molecules on Ru, Rh, Ir and NiAl, derived from measurements (three are those of functionals that match molecular beams, one of them RPBE), the mean absolute error was 0.41 eV (46% of the mean size) in rev-vdW-DF2, 0.50 (55%) in r²SCAN+rVV10, 0.35 (39%) in optB88-vdW and 0.16 (18%) in RPBE. On average rev-vdW-DF2 put the 7 from the gas 0.56 eV (77%) too low, the 5 splittings on the surface 0.29 eV (31%) too low and the 3 recombinations 0.28 eV (22%) too high. In rev-vdW-DF2, 29 differences between them of over 0.2 eV (0.87 on average) were 58% off, and 86% had the right sign. So rev-vdW-DF2 missed our pass mark (0.2 eV and 25%, with differences under 50% off and 85% right in sign). RPBE met it. Trends between faces are barely tested. No measured case had a halogen, a precursor or a large ligand, or was on Mo or a silicide.", "In all 26 whole reactions that were checked against tabulated enthalpies (of metal halides, carbonyls and RuO₄), all four methods put the way from the gaseous precursor to the film too far uphill, by a mean 1.6 to 1.9 eV a molecule (47% to 57% of the mean size). Their spread doesn't show this error, and how it's shared among the steps is unknown.", "That check is of clean faces. Among spectators only two values were checked, water's binding among O on Ru and CO's barrier to burning among O on Rh (with 0.44 of a layer, against the measured 0.5), and the mean absolute error was 0.18 eV (20% of the mean size) in rev-vdW-DF2, 0.33 (37%) in r²SCAN+rVV10, 0.18 (21%) in optB88-vdW and 0.27 (30%) in RPBE. These are too few for a pass.", "A lower arrangement may exist. A fragment that is no step's reactant has seldom had such a start.", "Of 161 random states and tops on covered faces, a search twice as long from another seed found one lower by over 0.1 eV for 29 (18%), by 1.12 eV at most, and only a higher one for 25. It found one for 1 of the 2 that had none.", "In 14 random cases with no spin in the narrower cells, VASP's r²SCAN+rVV10 gave the saddles' heights over their two ends within 0.008 eV of this program's on average (1.0% of their mean size), and 0.04 eV at worst."], "outcome": "The top is a saddle that was converged on DFT's forces, with a negative curvature along its mode. DFT relaxations from its two sides gave the structures before and after it. Those could stop at 0.05 eV/Å, so either may be a shelf and no true minimum.", "top_above_the_reactants_eV": {"covered": {"rev-vdW-DF2": 1.22, "r²SCAN+rVV10": 1.28, "optB88-vdW": 1.27, "RPBE": 1.08, "range": "0.20 eV, 16% of their mean size (0.06 eV without RPBE)"}, "clean": {"rev-vdW-DF2": 1.24, "r²SCAN+rVV10": 1.25, "optB88-vdW": 1.41, "RPBE": 1.43}}, "top_above_the_free_molecule_eV": {"covered": {"rev-vdW-DF2": -0.06, "r²SCAN+rVV10": -0.16, "optB88-vdW": -0.19, "RPBE": 2.12, "range": "2.31 eV, 365% of their mean size (0.13 eV without RPBE)", "signs": "differ, but only by RPBE's"}, "clean": {"rev-vdW-DF2": -0.68, "r²SCAN+rVV10": -0.9, "optB88-vdW": -0.63, "RPBE": 0.86}}, "rise_of_the_top_from_the_clean_face_eV": {"rev-vdW-DF2": 0.63, "r²SCAN+rVV10": 0.73, "optB88-vdW": 0.45, "RPBE": 1.26, "range": "0.81 eV, 106% of their mean size (0.28 eV without RPBE)", "signs": "agree"}, "rates": {"about": "By transition-state theory, at kT/h over the highest in free energy of the top and the two sides, with no tunnelling, diffusion or count of equivalent paths. Where two fragments meet, a constant is per site, and is to be multiplied by both coverages. The adsorbate's atoms vibrate harmonically on a rigid slab, with imaginary modes and those under 50 cm⁻¹ raised to that, which understates the entropy of what is loosely bound. They leave out the layer's own vibrations and the entropy of its arrangements. The products apart have no energy here, so no rise to them is counted.", "°C": [200, 300, 400], "forward": {"rev-vdW-DF2_zero_point_change_to_the_top_eV": -0.17, "rev-vdW-DF2_prefactor_over_the_top_at_300_°C_per_s": "8.8e+12", "log10_rate_constant_per_s": {"rev-vdW-DF2": [1.7, 3.7, 5.1], "r²SCAN+rVV10": [1.0, 3.1, 4.7], "optB88-vdW": [1.1, 3.3, 4.7], "RPBE": [3.2, 4.9, 6.2], "range": [2.2, 1.8, 1.5], "range_without_RPBE": [0.7, 0.6, 0.4]}}, "from_the_gas": {"about": "Of an ideal gas that is trapped at every collision, and then either leaves or takes this step, on 15 sites a nm². It assumes a free way to where the path begins, which may be a ready hole in the layer, so the real chance may be orders of magnitude lower.", "collisions_per_site_and_s_at_10_Pa": [6300.0, 5700.0, 5300.0], "log10_chance_per_collision_if_the_way_in_is_free": {"rev-vdW-DF2": [-3.6, -3.7, -3.8], "r²SCAN+rVV10": [-2.4, -2.8, -3.0], "optB88-vdW": [-2.2, -2.6, -2.8], "RPBE": [-26.7, -22.8, -20.1], "range": [24.5, 20.2, 17.3], "range_without_RPBE": [1.4, 1.1, 1.0]}}}, "in_rev-vdW-DF2": {"apart": {"Ni(CH2CHCH2)(Cp)*": "Ni to 3 Si; C to 1 Si"}, "along_the_path": {"before": {"eV_against_the_top_on_the_structures_mesh": -1.12, "parting_C2–H4_Å": 1.1, "bonded": "Ni to 2 Si; C to 1 Si"}, "top": {"eV_against_the_top_on_the_structures_mesh": 0.0, "parting_C2–H4_Å": 1.61, "bonded": "Ni to 2 Si; C to 1 Si; H to 1 Ni"}, "after": {"eV_against_the_top_on_the_structures_mesh": -0.37, "parting_C2–H4_Å": 2.58, "bonded": "Ni to 1 Ni and 1 Si; C to 1 Si; H to 1 Ni"}}, "at_the_top": {"bonds_to_the_slab_Å": {"Ni1–Si(s)": [2.27, 2.42], "C2–Si(s)": [1.86], "H4–Ni(s)": [1.8]}, "own_bonds_Å": {"Ni1–C2": 2.16, "Ni1–H4": 1.64, "Ni1–C5": 2.03, "C2–C5": 1.45, "Ni1–C7": 2.18, "C5–C7": 1.39, "Ni1–C12": 2.13, "C10–C12": 1.47, "C12–C14": 1.47, "C14–C16": 1.38, "C10–C18": 1.37, "C16–C18": 1.45}, "bader_charge_e": -1.0, "bader_charges_e": {"Ni1": 0.18, "C2": -0.74, "C5": -0.1, "C7": -0.11, "C10": -0.07, "C12": -0.17, "C14": -0.08, "C16": -0.07, "C18": -0.07}, "work_function_eV": {"the_layer_alone": 3.89, "with_it": 4.22}, "wavenumbers_cm-1": "701i 55 62 83 88 115 145 157 184 191 222 269 283 320 384 535 571 620 640 694 719 730 770 785 806 846 859 876 909 929 946 966 988 1001 1029 1063 1099 1125 1147 1221 1225 1271 1277 1367 1378 1406 1475 1498 3002 3016 3018 3035 3094 3107 3121 3134 3149", "to_the_nearest_spectators_Å": ["H11–H(l) 2.20", "H13–N(l) 2.32", "C5–H(l) 2.78"], "structure_Å": "Ni1 0.00 0.00 1.46; C2 1.38 1.64 1.71; H3 2.17 1.55 2.46; H4 1.64 0.09 1.39; C5 0.02 1.91 2.15; H6 -0.58 2.59 1.53; C7 -0.57 1.20 3.19; H8 -1.62 1.35 3.43; H9 0.04 0.69 3.94; C10 -0.88 -1.68 3.84; H11 -1.96 -1.77 3.78; C12 0.03 -1.74 2.69; H13 -0.14 -2.53 1.95; C14 1.38 -1.63 3.26; H15 2.30 -1.71 2.69; C16 1.26 -1.46 4.62; H17 2.09 -1.32 5.32; C18 -0.13 -1.50 4.98; H19 -0.53 -1.40 5.99; Si(s) -1.55 0.77 -0.24; Si(s) 0.09 -1.37 -0.34; Si(s) 1.74 1.84 -0.10; Ni(s) 2.18 -0.48 -0.23; H(l) -3.36 -1.58 2.10; N(l) -0.33 -4.82 1.69; H(l) 0.14 4.50 3.13"}}, "notes": ["Ni(CH2CHCH2)(Cp)* is bound differently on the clean face (Ni to 1 Si; C to 1 Si), so the two faces' values are of unlike states.", "The two faces' tops are bound in unlike ways, so their difference includes a change of path.", "In RPBE the reactant lies above the free molecule at this structure, so barriers and rates from that state mean little there."], "doubts": ["The barrier to getting through the layer from the gas has no estimate here, and may be what limits this step."], "run_times": ["a search for a fragment's layers with the learned potential PET-MAD (162 atoms): 6,460 s on 16 vCPUs (AMD EPYC).", "anneals by molecular dynamics, and relaxations with a learned potential, and not DFT (117 atoms): 95 s on one shared H100.", "relaxations with a learned potential, and not DFT (117 atoms): 3 s on one shared H100.", "rev-vdW-DF2 relaxation of a slab in our DFT code, 5 runs (117 atoms): 111 to 395 s each on 16 vCPUs (AMD EPYC).", "rev-vdW-DF2 single point on a slab in our DFT code, with a search for lower electronic states, 4 runs (117 to 136 atoms): 119 to 706 s each on 16 vCPUs (AMD EPYC, Intel Xeon).", "a search for a fragment's poses with the learned potential PET-MAD (109 atoms): 1,691 s on 16 vCPUs (AMD EPYC).", "a search for a step's saddles with the learned potential PET-MAD, 3 runs (109 to 136 atoms): 1,790 to 2,919 s each on 16 vCPUs (AMD EPYC, Intel Xeon).", "a search for a fragment's poses among spectators with the learned potential PET-MAD (136 atoms): 1,820 s on 16 vCPUs (Intel Xeon).", "rev-vdW-DF2 search for a saddle and its ends in our DFT code, with the learned potential PET-MAD choosing the steps, 3 runs (136 atoms): 841 to 1,963 s each on 16 vCPUs (AMD EPYC, Intel Xeon).", "r²SCAN+rVV10 single point on a slab in our DFT code, with a search for lower electronic states, 2 runs (117 to 136 atoms): 160 to 165 s each on 16 vCPUs (AMD EPYC).", "optB88-vdW single point on a slab in our DFT code, with a search for lower electronic states, 2 runs (117 to 136 atoms): 54 to 106 s each on 16 vCPUs (AMD EPYC).", "RPBE single point on a slab in our DFT code, with a search for lower electronic states, 2 runs (117 to 136 atoms): 42 to 49 s each on 16 vCPUs (AMD EPYC).", "rev-vdW-DF2 force constants of an adsorbate by finite differences in our DFT code, 4 runs (136 atoms): 455 to 1,022 s each on 16 vCPUs (AMD EPYC, Intel Xeon)."]}